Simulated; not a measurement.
{"formula": "Cs2LiTlF6", "space_group": "Fm-3m", "property": "Bader charges", "method": {"name": "r²SCAN, with Bader's analysis of the density", "program": "our DFT code", "known_error": "In our tests on over 100 crystals, our DFT code's and VASP's mean charges of an element differed by 0.01 e in the median, and by about 0.3 e at most, in perchlorates, where our DFT code's match a calculation with all the electrons."}, "notes": ["A Bader charge is not an oxidation state: in a salt it's usually smaller, and in an alloy it also counts how the atoms share the space.", "Our own script averages the atoms' charges, and gives any maximum of the density on a bond between two like atoms of a non-metal or metalloid to those atoms.", "The values leave out spin–orbit coupling.", "The remaining notes are on the crystal's structure and ground state.", "The gap of a halide in r²SCAN is typically 25 to 35% too narrow, by our tests."], "values": {"mean_charges_e": {"Cs": 0.92, "Li": 0.94, "Tl": 1.88, "F": -0.78}, "mean_basin_volumes_Å3": {"Cs": 30.2, "Li": 3.6, "Tl": 14.5, "F": 15.0}}, "structure": {"cell": {"a": 8.766}, "sites": [["Cs", "8c", 0.25, 0.25, 0.25], ["Li", "4a", 0, 0, 0], ["Tl", "4b", 0.5, 0.5, 0.5], ["F", "24e", 0.25, 0, 0]], "relaxed_in": "r²SCAN", "starting_structure": "a calculated one from the Materials Project"}, "ground_state": {"method": "r²SCAN", "program": "our DFT code", "energy_above_hull_meV_per_atom": 19, "magnetic_order": "none"}, "run_times": {"this_property": ["Our DFT code, r²SCAN single point with Bader charges (10 atoms, 6×6×6 k-mesh): 6 s on 4 vCPUs (Intel Xeon)."]}}